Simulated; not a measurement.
{"formula": "MnF2", "space_group": "P4_2/mnm", "property": "the electronic and static permittivities, Born charges and optical vibrations at Γ", "method": {"name": "the dielectric response, starting from the crystal as relaxed in revPBE", "program": "our DFT code", "run_in": "revPBE", "as_run": ["Our DFT code calculated the response to a field and the vibrations at Γ by perturbation theory in revPBE, for the relaxed crystal, in its magnetic order."], "by_quantity": ["birefringence: revPBE, of the electrons alone, at long wavelengths; in size", "refractive index: revPBE, of the electrons alone, at long wavelengths"], "in_general": "Perturbation theory gives the electronic permittivity and, except in most magnets, the Born charges. Where it can't take the ground state's functional, another stands in. Harmonic vibrations give the ions' part. Against measurements, r²SCAN's electronic permittivity was typically 5% off (HSE06's 2%), at worst 31% high or 66% low, and the top frequency 3%. Across 120 crystals, r²SCAN's static permittivity was typically 4% off below 20, and 21% above. Our DFT code gives the electrons' response and force constants. A repeat uses VASP. Our own scripts take slopes where runs give only forces or Berry phases, impose symmetry and sum rules, find the modes, and apply Gonze and Lee's formulas."}, "notes": ["Our DFT code calculated the response to a field and the vibrations at Γ by perturbation theory in revPBE, for the relaxed crystal, in its magnetic order."], "structure": {"cell": {"a": 5.009, "c": 3.352}, "sites": [["Mn", "2a", 0, 0, 0], ["F", "4f", 0.3042, 0.3042, 0]], "relaxed_in": "revPBE", "starting_structure": "a measured one from the Crystallography Open Database"}, "values": {"electronic_permittivity": 2.71, "static_permittivity": 9.9, "refractive_index": 1.648, "birefringence": 0.006, "lowest_optical_vibration_at_Γ_in_cm⁻¹": 76, "highest_vibration_at_Γ_without_the_longitudinal_shift_in_cm⁻¹": 421, "highest_vibration_at_Γ_with_the_longitudinal_shift_in_cm⁻¹": 433}, "notes_on_the_results": {"notes": ["Electronic permittivity ε∞, with the ions held: 2.71 in the plane of a and b and 2.73 along c, with a mean of 2.71. Well below the gap and above the vibrations, the mean gives a refractive index of 1.648, and the birefringence is 0.006, with the higher index for a field along c.", "Born charges in e, as means over directions: Mn +2.45 (principal values +2.14, +2.56 and +2.64), F −1.22 (principal values −1.67, −1.32 and −0.68).", "Static permittivity, with the ions free and the cell held: 9.88 in the plane of a and b and 9.91 along c, with a mean of 9.89. Of the 7.18 that the ions add to the mean, 3.03 comes from the vibration at 155 cm⁻¹ (kinetic energy 71% F and 29% Mn), 2.39 from that at 225 cm⁻¹ (59% F and 41% Mn) and 1.39 from that at 296 cm⁻¹ (84% F and 16% Mn). The polar vibrations' mean frequency, weighted by what each adds and taken over inverse squares, is 191 cm⁻¹.", "Optical vibrations at Γ, without the longitudinal shift, in cm⁻¹: 76, 112, 155* (×2), 190 (×2), 220, 225*, 227* (×2), 266, 269, 296* (×2), 421. Those marked * are infrared-active. The lowest one's kinetic energy is 100% F, and the highest one's 100% F. With the field that a long polar wave brings, the highest frequency in any direction is 433 cm⁻¹, and that vibration's kinetic energy is 69% F and 31% Mn."]}, "run_times": {"this_calculation": ["Our DFT code, revPBE DFPT Γ-point phonons, permittivity and Born charges with their ground state (6 atoms, 160 k-points, 640-point k-mesh for the field's response in a reduced basis, spin-polarised): 1.9 min on 16 vCPUs (Intel Xeon)."]}}